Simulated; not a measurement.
{"formula": "Zr3Ni", "space_group": "Cmcm", "property": "orbital make-up of the electronic states", "method": {"name": "r²SCAN, with Löwdin's projections of the states", "program": "our DFT code", "known_error": "In our tests on 61 crystals, our DFT code and VASP agreed within 0.05 eV on a centre and 1 point on a share nine times in ten, but another choice of orbitals often changes a share by 10 to 60% of itself, and typically moves a centre by 0.1 eV, or by 0.3 for an early metal's d and 0.7 for a metal's p."}, "notes": ["Our DFT code projects the states on free atoms' orbitals, made orthogonal by Löwdin's method, and our own script averages over energy, so counts and shares are approximate.", "A shell's centre is the mean energy of the middle 80% of its filled states, over all its element's atoms, and its marks are the means around their 10% and 90% points. Its count includes its share of the bonds, so a formally empty shell has one too.", "Energies are from the Fermi level, and states are counted down to −12 eV, or −17 for Zr 4d. A shell may have gaps between its marks, so its centre is a mean and needn't be a level. Weight in a distant band can pull a mark far out, and the centre too.", "Densities of states are of both spins, and are converged to about 5%, except beside narrow peaks and in dips. Those at the Fermi level are averaged over about 0.1 eV, so beside a steep edge they take in its tail.", "The rest of the states lies in shells that aren't named, such as most elements' outer s, or in no orbital, as between the atoms. Most metals' empty p shells aren't projected on, so their neighbours' counts and shares take in part of that weight."], "values": {"filled_shells": {"Zr 4d": {"electrons_per_atom": 3.1, "centre_eV": -1.61, "lower_mark_eV": -3.4, "upper_mark_eV": -0.3}, "Ni 3d": {"electrons_per_atom": 8.8, "centre_eV": -2.58, "lower_mark_eV": -3.2, "upper_mark_eV": -1.4}}, "states_at_the_fermi_level_per_eV_per_atom": 1.11, "mean_states_per_eV_per_atom_in_ranges_from_the_fermi_level": {"−1.5 to 0 eV": 1.11, "−0.3 to 0 eV": 1.0, "0 to 0.3 eV": 1.07, "0 to 1.5 eV": 1.07}, "shares_at_the_fermi_level_percent": {"Zr 4d": 72, "Ni 3d": 10, "the rest": 18}, "states_at_the_fermi_level_per_eV_per_atom_of_its_element": {"Zr 4d": 1.07, "Ni 3d": 0.44}}, "structure": {"cell": {"a": 3.238, "b": 10.725, "c": 9.172}, "sites": [["Zr", "4c", 0, 0.0816, 0.25], ["Zr", "8f", 0, 0.3666, 0.0522], ["Ni", "4c", 0, 0.7762, 0.25]], "relaxed_in": "r²SCAN", "starting_structure": "a calculated one from the Alexandria database"}, "ground_state": {"method": "r²SCAN", "program": "our DFT code", "energy_above_hull_meV_per_atom": 5, "magnetic_order": "none"}, "notes_on_the_results": {"notes": ["Within 1.5 eV of the Fermi level the density of states, per eV and atom and averaged over about 0.1 eV, is highest (1.53) at +1.40 eV. Within 1.5 eV of the Fermi level it is lowest (0.71) at +0.75 eV."]}, "run_times": {"this_property": ["Our DFT code, r²SCAN single point with density of states (8 atoms, 484 k-points, 3,087-point k-mesh for the density of states): 31 s on 16 vCPUs (AMD EPYC)."]}}